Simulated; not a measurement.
{"formula": "La4SeS3", "space_group": "Pm-3m", "property": "orbital make-up of the electronic states", "method": {"name": "r²SCAN+rVV10, with Löwdin's projections of the states", "program": "our DFT code", "known_error": "In our tests on 61 crystals, our DFT code and VASP agreed within 0.05 eV on a centre and 1 point on a share nine times in ten, but another choice of orbitals often changes a share by 10 to 60% of itself, and typically moves a centre by 0.1 eV, or by 0.3 for an early metal's d and 0.7 for a metal's p."}, "notes": ["Our DFT code projects the states on free atoms' orbitals, made orthogonal by Löwdin's method, and our own script averages over energy, so counts and shares are approximate.", "A shell's centre is the mean energy of the middle 80% of its filled states, over all its element's atoms, and its marks are the means around their 10% and 90% points. Its count includes its share of the bonds, so a formally empty shell has one too.", "Energies are from the Fermi level, and states are counted down to −12 eV, or −17 for La 5d, Se 4p and S 3p. A shell may have gaps between its marks, so its centre is a mean and needn't be a level. Weight in a distant band can pull a mark far out, and the centre too.", "Densities of states are of both spins, and are converged to about 5%, except beside narrow peaks and in dips. Those at the Fermi level are averaged over about 0.1 eV, so beside a steep edge they take in its tail.", "The rest of the states lies in shells that aren't named, such as most elements' outer s, or in no orbital, as between the atoms. Most metals' empty p shells aren't projected on, so their neighbours' counts and shares take in part of that weight.", "The d shell of La is wide enough to take in part of the neighbours' states, so its weight in the filled states and at the Fermi level can be too high.", "The f shell of La is empty in the free atom, so its count is mixed in from other states, and its weight in the filled states and at the Fermi level depends much on the projection.", "These states are calculated without spin–orbit coupling, which would split Se 4p."], "caution": "The crystal's structure or ground state is in some doubt; see the notes after the results.", "structure": {"cell": {"a": 5.925}, "sites": [["La", "1a", 0, 0, 0], ["La", "3c", 0, 0.5, 0.5], ["Se", "1b", 0.5, 0.5, 0.5], ["S", "3d", 0.5, 0, 0]], "relaxed_in": "r²SCAN+rVV10", "starting_structure": "a calculated one from the Alexandria database"}, "values": {"filled_shells": {"La 5d": {"electrons_per_atom": 2.1, "centre_eV": null, "lower_mark_eV": null, "upper_mark_eV": -0.3}, "La 4f": {"electrons_per_atom": 0.2, "centre_eV": -2.36, "lower_mark_eV": -4.9, "upper_mark_eV": -0.1}, "Se 4p": {"electrons_per_atom": 4.3, "centre_eV": -4.56, "lower_mark_eV": -5.5, "upper_mark_eV": -3.8}, "S 3p": {"electrons_per_atom": 4.5, "centre_eV": -4.6, "lower_mark_eV": -5.4, "upper_mark_eV": -4.0}}, "states_at_the_fermi_level_per_eV_per_atom": 0.58, "mean_states_per_eV_per_atom_in_ranges_from_the_fermi_level": {"−1.5 to 0 eV": 0.31, "−0.3 to 0 eV": 0.52, "0 to 0.3 eV": 0.61, "0 to 1.5 eV": 0.94}, "shares_at_the_fermi_level_percent": {"La 5d": 71, "La 4f": 18, "S 3p": 4, "Se 4p": 1, "the rest": 6}, "states_at_the_fermi_level_per_eV_per_atom_of_its_element": {"La 5d": 0.83, "La 4f": 0.21, "Se 4p": 0.063, "S 3p": 0.063}}, "ground_state": {"method": "r²SCAN+rVV10", "program": "our DFT code", "energy_above_hull_meV_per_atom": 17, "magnetic_order": "none"}, "notes_on_the_results": {"notes": ["Part of La 5d lies far down, among the s bands, which pull its lower mark down to −9.5 eV, and can pull its centre too, which comes out at −3.38 eV, so neither is given as a value.", "Within 1.5 eV of the Fermi level the density of states, per eV and atom and averaged over about 0.1 eV, is highest (3.29) at the upper end of that range. Within 1.5 eV of the Fermi level it is lowest (0.12) at the lower end of that range.", "The remaining notes are on the crystal's structure and ground state.", "Another structure of this formula, one from Alexandria in space group Cmmm, lies 13 meV per atom below the crystal."]}, "run_times": {"this_property": ["Our DFT code, r²SCAN+rVV10 single point with density of states (8 atoms, 6×6×6 k-mesh, 11×11×11 k-mesh for the density of states): 23 s on 4 vCPUs (AMD EPYC)."]}}